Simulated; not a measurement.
{"formula": "SrEu(CN2)Br2", "space_group": "Cm", "property": "magnetic ground state among collinear orders", "method": {"name": "r²SCAN", "program": "dft", "known_error": "On compounds whose moments are Eu's in our tests, it told rightly whether a magnet has a net moment or is an antiferromagnet in 40 of 65, gave a net moment to 25 of the 51 antiferromagnets, and gave moments to all 6 that have no magnetic order. Its competing phases and elements may have used any of our builds. Put on one zero, their energies agreed within 0.13 meV per atom in nine of ten, but about one magnetic run in fifty ended in another state."}, "notes": ["The moments are spins alone, and a site's is that within a sphere whose radius is about 0.4 of its atom's shortest bond.", "r²SCAN can make the volume of a compound of divalent Eu 5% too small.", "r²SCAN puts europium's filled 4f states too high, so the real gap may be much wider than r²SCAN's."], "caution": "Some of these results are doubtful; see the notes after them.", "structure": {"cell": {"a": 9.924, "b": 4.312, "c": 7.496, "beta": 97.33}, "sites": [["Sr", "2a", 0, 0, 0], ["Eu", "2a", 0.3622, 0, 0.5709], ["C", "2a", 0.6807, 0, 0.7833], ["N", "2a", 0.5664, 0, 0.8305], ["N", "2a", 0.7951, 0, 0.7359], ["Br", "2a", 0.0528, 0, 0.4387], ["Br", "2a", 0.3104, 0, 0.1374]], "relaxed_in": "r²SCAN", "starting_structure": "a calculated one from the Open Quantum Materials Database"}, "values": {"magnetic_order": "ferromagnetic", "kind_of_order_is_decided_in_this_method": false, "net_moment_μB_per_formula_unit": 7.0, "magnetisation_T": 0.51, "site_moments_μB": {"Eu": 6.8}, "list_of_orders": [{"order": "parallel spins", "energy_meV_per_magnetic_atom": 0}, {"order": "spins opposed in none of the Eu–Eu pairs at 4.31 Å, none at 5.41 Å and all at 7.50 Å", "energy_meV_per_magnetic_atom": 0.3}, {"order": "spins opposed in none of the Eu–Eu pairs at 4.31 Å, half at 5.41 Å and none at 7.50 Å", "energy_meV_per_magnetic_atom": 1.3}, {"order": "spins opposed in none of the Eu–Eu pairs at 4.31 Å, all at 5.41 Å and none at 7.50 Å", "energy_meV_per_magnetic_atom": 2.7}, {"order": "spins opposed in all of the Eu–Eu pairs at 4.31 Å, half at 5.41 Å and none at 7.50 Å", "energy_meV_per_magnetic_atom": 3.6}]}, "ground_state": {"method": "r²SCAN", "program": "dft", "energy_above_hull_meV_per_atom": 1}, "notes_on_the_results": {"notes": ["By their coarse meshes of k-points, the list's energies can be several meV off.", "The magnetic order is undecided, since the lowest states are too close to rank with confidence. One of them has opposed spins and no net moment, and the values are for another.", "This is the lowest state found from seven collinear starts. The list's distances and energies, per Eu, are from rougher runs with fewer k-points, on the structure relaxed from parallel spins. With the full k-points, and relaxed only where that promised a gain, the best other state lies 0.3 meV per Eu higher. The gap depends on the order: in r²SCAN and on the same k-points, another state, with opposed spins and no net moment, has a gap that is 0.09 eV wider. The list leaves out further states, from +2.9 up."]}}